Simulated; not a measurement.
{"material": "MoSeTe on WSeS", "family": "stacked monolayers of transition-metal dichalcogenides", "design": {"first": "WSeS", "second": "MoSeTe"}, "what": "The band offsets of one monolayer on another. The barrier for an electron is the second sheet's conduction edge less the first's, and for a hole the first's valence edge less the second's. Where a sheet's two faces are of different elements, the one named last faces the other sheet. A polar sheet's free structure may be given either way up. No sheet's stability was tested. Structures are Cartesian, in Å.", "method": "Each free sheet is relaxed in r²SCAN+rVV10 within its structure type, after a rough relaxation in PBEsol. Its band edges against the vacuum are HSE06's, with r²SCAN's shift by spin–orbit coupling. A slightly strained common cell, relaxed in r²SCAN+rVV10, adds the dipole that joining makes. It stands for a twisted or incommensurate stack, on which the spacing and binding depend. The sheets' mixing of states and screening of each other are left out, as are excitons, and an alloy is one ordered cell. All is in VASP, without spin polarisation.", "check_against_measurements": {"summary": "Five measured barriers for electrons, all between dichalcogenides of Mo, W or Pt, were missed by 0.07 eV on average, and the difference between two that share a sheet by 0.13 eV, against 0.29 for predicting no change. Three are differences of excitons' energies that neglect their binding, so are probably too small (Baranowski 2017, Catanzaro 2023, Zhao 2024), one is converted from a valence offset (Li 2021, with Goryca 2019's gaps), and the only one from tunnelling spectra was missed by 0.26 eV (Zhang 2025). No polar sheet, no sheet of Zr, Hf or Pd, and no gap or binding energy was checked.", "properties": {"barrier for electrons": {"bar": "missed, with only five measured junctions and four independent changes, where it asks for six of each (their error in a change was 0.13 eV, against 0.29 for predicting none)", "least_change_taken_as_resolved": "0.3 eV"}}, "failed": {"barrier for holes": "an error in a change of 1.12 eV, against a bar of 0.35 and 1.07 for predicting no change, mostly through three doubtful measurements among nine"}}, "first": {"name": "WSeS", "formula": "WSeS", "structure_type": "trigonal prisms, like MoS₂", "edges_against_the_facing_vacuum_eV": {"r2SCAN": {"valence": -5.966, "conduction": -4.127}, "HSE06": {"valence": -6.168, "conduction": -3.981}, "HSE06_with_spin_orbit_shift": {"valence": -5.938, "conduction": -4.034}}, "edges_in_this_cell's_zone": ["K", "K"], "gap_eV": 1.904, "least_direct_gap_eV": 1.904, "vacuum_rise_from_far_to_facing_side_eV": 0.709, "before_relaxing": {"symbols": ["S", "W", "Se"], "cell": [[3.1702, 0.0, 0.0], [-1.5851, 2.745474, 0.0], [0.0, 0.0, 17.387262]], "positions": [[0.0, 1.830316, 7.0], [0.0, 0.0, 8.583144], [0.0, 1.830316, 10.387262]]}, "relaxed": {"symbols": ["S", "W", "Se"], "cell": [[3.237731, 0.0, 0.0], [-1.618866, 2.803957, 0.0], [0.0, 0.0, 17.230382]], "positions": [[-0.0, 1.869305, 7.0], [-0.0, 0.0, 8.529773], [-0.0, 1.869305, 10.230382]]}}, "second": {"name": "MoSeTe", "formula": "MoTeSe", "structure_type": "trigonal prisms, like MoS₂", "edges_against_the_facing_vacuum_eV": {"r2SCAN": {"valence": -4.926, "conduction": -3.547}, "HSE06": {"valence": -5.104, "conduction": -3.388}, "HSE06_with_spin_orbit_shift": {"valence": -4.988, "conduction": -3.395}}, "edges_in_this_cell's_zone": ["K", "K"], "gap_eV": 1.592, "least_direct_gap_eV": 1.592, "vacuum_rise_from_far_to_facing_side_eV": -0.82, "before_relaxing": {"symbols": ["Se", "Mo", "Te"], "cell": [[3.3536, 0.0, 0.0], [-1.6768, 2.904303, 0.0], [0.0, 0.0, 17.613473]], "positions": [[-0.0, 1.936202, 7.0], [0.0, 0.0, 8.674731], [-0.0, 1.936202, 10.613473]]}, "relaxed": {"symbols": ["Se", "Mo", "Te"], "cell": [[3.423682, 0.0, 0.0], [-1.711841, 2.964995, 0.0], [0.0, 0.0, 17.458476]], "positions": [[-0.0, 1.976664, 7.0], [-0.0, 0.0, 8.606471], [-0.0, 1.976664, 10.458476]]}}, "alignment": "type II, with electrons in WSeS and holes in MoSeTe, 1.06 eV apart", "barriers_from_first_into_second_eV": {"electron": 0.533, "hole": -0.844}, "stack": {"principal_strains": [[0.008, 0.008], [-0.0078, -0.0078]], "spacing_A": 3.658, "rigid_binding_meV_per_A2": 17.68, "rise_of_second_sheet_by_the_dipole_eV": -0.107, "before_relaxing": {"symbols": ["S", "W", "Se", "S", "W", "Se", "S", "W", "Se", "S", "W", "Se", "S", "W", "Se", "S", "W", "Se", "S", "W", "Se", "S", "W", "Se", "S", "W", "Se", "S", "W", "Se", "S", "W", "Se", "S", "W", "Se", "S", "W", "Se", "Se", "Mo", "Te", "Se", "Mo", "Te", "Se", "Mo", "Te", "Se", "Mo", "Te", "Se", "Mo", "Te", "Se", "Mo", "Te", "Se", "Mo", "Te", "Se", "Mo", "Te", "Se", "Mo", "Te", "Se", "Mo", "Te", "Se", "Mo", "Te", "Se", "Mo", "Te"], "cell": [[11.767262, 0.0, 0.0], [-5.883631, 10.190746, 0.0], [0.0, 0.0, 24.180858]], "positions": [[-1.357761, 8.100336, 10.230382], [-2.715522, 9.406843, 8.700609], [-1.357761, 8.100336, 7.0], [1.810348, 7.316433, 10.230382], [0.452587, 8.622939, 8.700609], [1.810348, 7.316433, 7.0], [4.978457, 6.532529, 10.230382], [3.620696, 7.839036, 8.700609], [4.978457, 6.532529, 7.0], [8.146566, 5.748626, 10.230382], [6.788805, 7.055132, 8.700609], [8.146566, 5.748626, 7.0], [-0.452587, 4.964722, 10.230382], [-1.810348, 6.271228, 8.700609], [-0.452587, 4.964722, 7.0], [2.715522, 4.180819, 10.230382], [1.357761, 5.487325, 8.700609], [2.715522, 4.180819, 7.0], [5.883631, 3.396915, 10.230382], [4.52587, 4.703421, 8.700609], [5.883631, 3.396915, 7.0], [9.05174, 2.613011, 10.230382], [7.693979, 3.919518, 8.700609], [9.05174, 2.613011, 7.0], [0.452587, 1.829108, 10.230382], [-0.905174, 3.135614, 8.700609], [0.452587, 1.829108, 7.0], [3.620696, 1.045204, 10.230382], [2.262935, 2.351711, 8.700609], [3.620696, 1.045204, 7.0], [6.788805, 0.261301, 10.230382], [5.431044, 1.567807, 8.700609], [6.788805, 0.261301, 7.0], [4.073283, 9.668143, 10.230382], [8.599153, 0.783904, 8.700609], [4.073283, 9.668143, 7.0], [-4.52587, 8.88424, 10.230382], [0.0, 0.0, 8.700609], [-4.52587, 8.88424, 7.0], [8.154841, 0.169999, 17.180858], [9.135446, 1.868458, 15.574387], [8.154841, 0.169999, 13.722382], [5.213025, 5.265373, 17.180858], [6.193631, 6.963831, 15.574387], [5.213025, 5.265373, 13.722382], [5.213025, 1.868457, 17.180858], [6.193631, 3.566915, 15.574387], [5.213025, 1.868457, 13.722382], [-0.670606, 8.662288, 17.180858], [6.193631, 0.17, 15.574387], [-0.670606, 8.662288, 13.722382], [2.27121, 6.96383, 17.180858], [3.251815, 8.662289, 15.574387], [2.27121, 6.96383, 13.722382], [2.27121, 3.566915, 17.180858], [3.251815, 5.265373, 15.574387], [2.27121, 3.566915, 13.722382], [2.27121, 0.169999, 17.180858], [3.251815, 1.868458, 15.574387], [2.27121, 0.169999, 13.722382], [-0.670606, 5.265373, 17.180858], [0.31, 6.963831, 15.574387], [-0.670606, 5.265373, 13.722382], [-0.670606, 1.868457, 17.180858], [0.31, 3.566915, 15.574387], [-0.670606, 1.868457, 13.722382], [5.213025, 8.662288, 17.180858], [0.31, 0.17, 15.574387], [5.213025, 8.662288, 13.722382], [-3.612421, 6.96383, 17.180858], [-2.631816, 8.662289, 15.574387], [-3.612421, 6.96383, 13.722382], [8.154841, 3.566915, 17.180858], [-2.631816, 5.265373, 15.574387], [8.154841, 3.566915, 13.722382]]}, "relaxed": {"symbols": ["S", "W", "Se", "S", "W", "Se", "S", "W", "Se", "S", "W", "Se", "S", "W", "Se", "S", "W", "Se", "S", "W", "Se", "S", "W", "Se", "S", "W", "Se", "S", "W", "Se", "S", "W", "Se", "S", "W", "Se", "S", "W", "Se", "Se", "Mo", "Te", "Se", "Mo", "Te", "Se", "Mo", "Te", "Se", "Mo", "Te", "Se", "Mo", "Te", "Se", "Mo", "Te", "Se", "Mo", "Te", "Se", "Mo", "Te", "Se", "Mo", "Te", "Se", "Mo", "Te", "Se", "Mo", "Te", "Se", "Mo", "Te"], "cell": [[11.767262, 0.0, 0.0], [-5.883631, 10.190746, 0.0], [0.0, 0.0, 24.348674]], "positions": [[-1.359921, 8.098796, 10.210652], [-2.716221, 9.407084, 8.69188], [-1.357696, 8.100368, 7.000411], [1.807765, 7.318176, 10.208072], [0.451601, 8.623312, 8.690592], [1.810349, 7.316221, 7.000126], [4.978052, 6.53406, 10.213524], [3.620502, 7.839654, 8.691325], [4.978467, 6.532608, 7.000864], [8.146846, 5.745112, 10.212815], [6.789135, 7.054952, 8.692347], [8.146874, 5.74926, 7.000488], [-0.451573, 4.96258, 10.206464], [-1.810935, 6.270789, 8.690447], [-0.452584, 4.964817, 7.0], [2.718108, 4.183799, 10.209113], [1.357884, 5.48741, 8.689417], [2.714931, 4.180808, 7.000066], [5.884706, 3.397318, 10.218643], [4.527389, 4.704138, 8.691422], [5.883647, 3.396991, 7.000689], [9.052611, 2.610982, 10.214331], [7.694136, 3.91838, 8.691844], [9.051892, 2.613024, 7.000866], [0.455505, 1.829548, 10.212274], [-0.904688, 3.134403, 8.690579], [0.452561, 1.828811, 7.000411], [3.621916, 1.046626, 10.215064], [2.263742, 2.352159, 8.691257], [3.620591, 1.045143, 7.001012], [6.786067, 0.262056, 10.214388], [5.43071, 1.56879, 8.692128], [6.789117, 0.260764, 7.000606], [4.071485, 9.669238, 10.214386], [8.598544, 0.783475, 8.691895], [4.073552, 9.668121, 7.000637], [-4.52595, 8.883417, 10.214886], [4.7e-05, -0.00025, 8.693319], [-4.52608, 8.884389, 7.000734], [8.154823, 0.16998, 17.348275], [9.134911, 1.869133, 15.733639], [8.156268, 0.17055, 13.868376], [5.212891, 5.265462, 17.348273], [6.193393, 6.963776, 15.73313], [5.213471, 5.262156, 13.868935], [5.212787, 1.868507, 17.348364], [6.193233, 3.566533, 15.733853], [5.213824, 1.86793, 13.866907], [-0.670397, 8.662215, 17.348483], [6.194699, 0.170487, 15.73398], [-0.667187, 8.664798, 13.871528], [2.271038, 6.964012, 17.348674], [3.25281, 8.662498, 15.733771], [2.273558, 6.961763, 13.874081], [2.271222, 3.56663, 17.348593], [3.252163, 5.26414, 15.734559], [2.269408, 3.563969, 13.872465], [2.270856, 0.169911, 17.348263], [3.251901, 1.867384, 15.733689], [2.271347, 0.170405, 13.868409], [-0.670843, 5.265519, 17.348506], [0.310502, 6.964408, 15.735196], [-0.671903, 5.26729, 13.875551], [-0.670696, 1.868428, 17.348512], [0.309146, 3.566507, 15.734738], [-0.674019, 1.86907, 13.870012], [5.213291, 8.662325, 17.348372], [0.309897, 0.169807, 15.732787], [5.213612, 8.661182, 13.868434], [-3.612823, 6.96403, 17.348456], [-2.631586, 8.662793, 15.733497], [-3.612095, 6.965819, 13.869553], [8.154854, 3.567055, 17.34837], [-2.632905, 5.266193, 15.734336], [8.152532, 3.568435, 13.868158]]}}, "run_times": ["r²SCAN+rVV10 relaxation of a free sheet in VASP, on 10×10 k-points (3 atoms): 328 s on 16 vCPUs (Intel Xeon).", "r²SCAN and HSE06 bands of a free sheet in VASP, on 18×18 k-points, 2 runs (3 atoms): 312 to 591 s each on 16 vCPUs (AMD EPYC, Intel Xeon).", "r²SCAN bands of a free sheet with spin–orbit coupling in VASP, on 36×36 k-points, 2 runs (3 atoms): 416 to 524 s each on 16 vCPUs (AMD EPYC, Intel Xeon).", "r²SCAN+rVV10 relaxation of a free sheet in VASP, on 9×9 k-points (3 atoms): 276 s on 16 vCPUs (Intel Xeon).", "r²SCAN+rVV10 search for the stack's spacing in VASP, on 2×2 k-points (75 atoms): 1,780 s on 60 vCPUs (AMD EPYC).", "r²SCAN+rVV10 relaxation of the stack in VASP, on 2×2 k-points (75 atoms): 13,559 s on 60 vCPUs (AMD EPYC).", "r²SCAN+rVV10 energy and dipole of the stack in VASP, on 2×2 k-points (75 atoms): 7,410 s on 60 vCPUs (AMD EPYC).", "r²SCAN+rVV10 energy and dipole of the stack's lower sheet in VASP, on 2×2 k-points (39 atoms): 310 s on 60 vCPUs (Intel Xeon).", "r²SCAN+rVV10 energy and dipole of the stack's upper sheet in VASP, on 2×2 k-points (36 atoms): 617 s on 60 vCPUs (Intel Xeon)."]}